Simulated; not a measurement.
{"formula": "LaVSe3", "space_group": "Pnma", "property": "Bader charges", "method": {"name": "r²SCAN, with Bader's analysis of the density", "program": "our DFT code", "known_error": "In our tests on over 100 crystals, our DFT code's and VASP's mean charges of an element differed by 0.01 e in the median, and by about 0.3 e at most, in perchlorates, where our DFT code's match a calculation with all the electrons."}, "notes": ["Sites are numbered by element in the order of the structure's list, and are given only where an element's atoms differ by 0.05 e or more.", "A Bader charge is not an oxidation state: in a salt it's usually smaller, and in an alloy it also counts how the atoms share the space.", "Our own script averages the atoms' charges, and gives any maximum of the density on a bond between two like atoms of a non-metal or metalloid to those atoms.", "The remaining notes are on the crystal's structure and ground state.", "r²SCAN can choose the wrong magnetic order, or give one to a crystal that really has none."], "caution": "The crystal's structure or ground state is in some doubt; see the notes after the results.", "values": {"mean_charges_e": {"La": 1.84, "V": 1.37, "Se": -1.07}, "charges_of_unlike_sites_e": {"Se1": -1.13, "Se2": -1.08, "Se3": -1.0}, "mean_basin_volumes_Å3": {"La": 21.0, "V": 10.8, "Se": 27.4}}, "structure": {"cell": {"a": 8.188, "b": 3.991, "c": 13.957}, "sites": [["La", "4c", 0.0847, 0.25, 0.1682], ["V", "4c", 0.361, 0.25, 0.9557], ["Se", "4c", 0.2022, 0.25, 0.7919], ["Se", "4c", 0.3336, 0.25, 0.5049], ["Se", "4c", 0.477, 0.25, 0.1149]], "relaxed_in": "r²SCAN", "starting_structure": "a calculated one from the Open Quantum Materials Database"}, "ground_state": {"method": "r²SCAN", "program": "our DFT code", "energy_above_hull_meV_per_atom": 11, "magnetic_order": "ferromagnetic", "kind_of_order_is_decided_in_this_method": false}, "notes_on_the_results": {"notes": ["The remaining notes are on the crystal's structure and ground state.", "The magnetic order is undecided, since the lowest states are too close to rank with confidence.", "The gap depends on the order: in r²SCAN and on the same k-points, another state, with opposed spins and no net moment, has a gap that is 0.28 eV wider.", "Calculated moments can open a gap as narrow as this crystal's in one that is really a metal, as r²SCAN's do in TaSe₂, though a real gap may also be wider."]}, "run_times": {"this_property": ["Our DFT code, r²SCAN single point with Bader charges (20 atoms, 84 k-points, spin-polarised): 46 s on 16 vCPUs (AMD EPYC)."]}}